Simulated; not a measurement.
{"material": "P4₂/n Nb₃Si(100) on P-62m TaN(10-11)", "family": "joints between two conductors", "design": {"substrate": "TaN", "film": "Nb3Si", "fit": 1}, "method": "One abrupt interface between two stoichiometric slabs in vacuum, at 0 K, with the film strained to the substrate. Indices are on the axes of each space group's standard setting. Each crystal was relaxed beforehand in r²SCAN+rVV10 in VASP. The learned potential PET-MAD ranked its faces and endings, and with D3 chose the arrangement, and but for magnetic metals and some other magnets set the film's thinning and inner displacements and each slab's far face, which DFT holds as they are. r²SCAN+rVV10 in our DFT code (PAW, 480 eV, dipole correction) relaxed up to 6 Å on each side of the interface, and the same atoms of each slab alone, for up to three pairs of endings. The values are those of the pair with the highest work of separation less the cost of its two cuts, which is the potential's less what the bare slabs gain in DFT.", "check_against_measurements": {"summary": "The works were compared with published values for 30 pairs. The 6 pairs of solid elements, whose values rest on estimated surface energies, were 0.27 J/m² off (root mean square), but the 24 of a metal on a carbide, nitride or boride, mostly measured as liquid drops and then raised by 28% (the median by which the solid metals' calculated surface energies exceed their liquids' measured surface tensions), were 1.3 J/m² too high on average, and their differences hardly beat predicting none (1.15 against 1.26 J/m²). The work functions of 41 faces, nearly all of elements, were 0.31 eV off, and 0.11 eV too low on average. Works between other compounds, and the distance, are unchecked. About a fifth of the library was added after this comparison: most of its magnets, ordered alloys and semimetals, every crystal of over 24 atoms, and those with Pr, Nd or a noble gas.", "properties": {"work of separation": {"bar": "missed, with an error in a change of 1.18 J/m², against a bar of 0.45 and 1.44 for predicting no change", "least_change_taken_as_resolved": "1.45 J/m²"}, "contact potential": {"bar": "missed, with an error in a change of 0.41 eV, against a bar of 0.30 and 0.82 for predicting no change", "least_change_taken_as_resolved": "0.45 eV"}}}, "warnings": ["Only those faces of Nb₃Si that have small cells were tried, so it may have one of lower energy.", "Nothing tests how far the two crystals would react in time, or whether this interface could be grown. Other faces, endings or oxygen contents can give very different values."], "substrate": {"formula": "TaN", "space_group": "P-62m", "lattice_lengths_A": [5.193, 5.193, 2.905], "face": "(10-11)", "cells_in_the_ending": 1, "outer_planes_before_relaxing": "N, Ta at 0.6 Å, TaN at 1.0 Å, Ta at 1.4 Å", "on_the_relaxed_bare_face": "each element's outermost atom lies at a depth of 0.0 Å for N and 0.6 Å for Ta", "bare_work_function_eV": 4.09}, "film": {"formula": "Nb3Si", "space_group": "P4_2/n", "lattice_lengths_A": [10.206, 10.206, 5.192], "face": "(100)", "cells_in_the_ending": 1, "outer_planes_before_relaxing": "Nb₂, NbSi at 0.8 Å, NbSi at 1.2 Å, Nb₂ at 1.9 Å", "on_the_relaxed_bare_face": "each element's outermost atom lies at a depth of 0.0 Å for Nb and 0.5 Å for Si", "note": "The lattice lengths are the unstrained crystal's, and the bare levels the strained film's.", "bare_work_function_eV": 3.57}, "fit": "1 cell of Nb₃Si(100) on 2 of TaN(10-11), with [001] along [1-210], in 55.6 Å² and 108 atoms; the film is strained by +4.9% and +0.0% in the plane and −2.6% along its normal", "values": {"work_of_separation_J_per_m2": 4.04, "shortest_distance_across_A": 1.87, "contact_potential_eV": -0.52}, "standard_errors": {"work_of_separation_J_per_m2": 0.09, "contact_potential_eV": 0.19, "shortest_distance_across_A": 0.15}, "definitions": {"work_of_separation_J_per_m2": "The energy to part the interface into two relaxed slabs, with the film still strained.", "shortest_distance_across_A": "The shortest distance between an atom of the substrate and one of the film.", "contact_potential_eV": "The film's work function less the substrate's, on the bare faces that join.", "standard_errors": "Rough allowances for tied endings, a field in a slab, charge in r²SCAN's bands or a semimetal's gap on the k-mesh. They aren't statistical, and leave out the method's own error."}, "search": ["the learned potential PET-MAD, with D3's dispersion, relaxed 96 placings of 3 pairs of endings, and has a work of separation of 4.36 J/m² for this one", "TaN ends, before relaxing and in one cell of its face, in N, Ta at 0.6 Å, TaN at 1.0 Å, Ta at 1.4 Å", "Nb₃Si ends, before relaxing and in one cell of its face, in Nb₂, NbSi at 0.8 Å, NbSi at 1.2 Å, Nb₂ at 1.9 Å"], "other_endings": ["in the same DFT with Nb₃Si ending in Nb, Nb₂Si at 0.6 Å, Nb₂Si at 1.5 Å, Nb at 2.1 Å, which ranks 0.17 J/m² behind: contact potential −0.14 eV and work of separation 3.86 J/m², with a bare work function of 3.95 eV for Nb₃Si and Nb–N nearest across (its joined cell's furthest atom, of Nb, moved 0.65 Å)", "in the same DFT with Nb₃Si ending in NbSi, Nb at 0.6 Å, Nb₂ at 1.2 Å, NbSi at 1.9 Å (the cut goes through a plane of Nb₂Si, and leaves it partly filled, with NbSi), which ranks 0.47 J/m² behind: contact potential +0.19 eV and work of separation 3.69 J/m², with a bare work function of 4.29 eV for Nb₃Si and Nb–N nearest across (its joined cell's furthest atom, of Si, moved 0.70 Å)", "another pair of endings ties with the first, in this ranking or in the potential's alone, so its values could have come first"], "bonding": "shortest distance across 1.87 Å (Si–N, the film's atom first); contacts within 1.17 times their covalent radii and 0.7 Å of both atoms' shortest: Si–N 1.8 per nm² at 1.87 Å, Nb–N 10.8 per nm² at 2.16–2.38 Å, Nb–Ta 10.8 per nm² at 2.73–3.20 Å, Si–Ta 3.6 per nm² at 2.85–3.21 Å", "structure": {"cell_A": [[5.193, 0.0, 0.0], [0.0, 10.707, 0.0], [0.0, 0.0, 40.32]], "symbols": "N Ta Ta N Ta N N Ta Ta N Ta N N Ta Ta N Ta N N Ta Ta N Ta N N Ta Ta N Ta N N Ta Ta N Ta N N Ta Ta N Ta N N Ta Ta N Ta N N Ta Ta N Ta N N Ta Ta N Ta N Nb Nb Si Nb Nb Si Nb Nb Nb Nb Si Nb Nb Si Nb Nb Nb Nb Si Nb Nb Si Nb Nb Nb Nb Si Nb Nb Si Nb Nb Nb Nb Si Nb Nb Si Nb Nb Nb Nb Si Nb Nb Si Nb Nb", "substrate_atoms": 60, "positions_from_the_learned_potential_A": [[0.97, 4.71, 6.96], [0.04, 3.07, 7.56], [2.59, 0.84, 7.84], [0.6, 1.02, 7.74], [2.62, 4.36, 8.21], [3.59, 2.4, 8.76], [1.01, 3.25, 9.33], [5.19, 1.42, 9.86], [5.18, 4.75, 10.25], [3.16, 4.73, 10.26], [2.6, 2.68, 10.66], [3.61, 0.85, 11.22], [1.01, 1.68, 11.75], [2.6, 5.2, 12.3], [5.19, 3.15, 12.71], [3.15, 3.15, 12.71], [2.59, 1.1, 13.1], [1.0, 4.64, 13.65], [1.01, 0.1, 14.21], [2.58, 3.63, 14.73], [0.01, 1.58, 15.17], [3.18, 1.57, 15.1], [5.18, 4.89, 15.55], [1.02, 3.07, 16.09], [3.58, 3.91, 16.59], [2.64, 1.99, 17.09], [0.06, 0.09, 17.68], [0.48, 5.33, 17.55], [5.09, 3.21, 17.97], [1.25, 1.59, 18.55], [3.57, 10.07, 6.96], [2.64, 8.43, 7.56], [5.19, 6.19, 7.84], [3.2, 6.37, 7.74], [0.02, 9.72, 8.21], [0.99, 7.75, 8.76], [3.61, 8.6, 9.33], [2.59, 6.77, 9.86], [2.59, 10.11, 10.25], [0.56, 10.08, 10.26], [0.0, 8.03, 10.66], [1.01, 6.21, 11.22], [3.61, 7.04, 11.75], [5.19, 10.55, 12.3], [2.6, 8.51, 12.71], [0.56, 8.51, 12.71], [5.19, 6.47, 13.11], [3.61, 9.97, 13.66], [3.6, 5.47, 14.2], [5.19, 8.98, 14.77], [2.58, 6.94, 15.15], [0.56, 6.95, 15.17], [2.59, 10.23, 15.57], [3.59, 8.42, 16.1], [0.96, 9.26, 16.68], [5.16, 7.39, 17.23], [2.52, 5.36, 17.67], [3.21, 10.68, 17.6], [2.54, 8.63, 17.97], [3.57, 6.92, 18.56], [1.0, 4.41, 33.36], [4.8, 1.68, 32.64], [3.61, 4.2, 33.18], [2.18, 7.49, 32.68], [4.8, 6.42, 32.16], [3.32, 10.13, 32.33], [2.19, 2.27, 31.94], [0.76, 9.89, 31.6], [2.22, 5.39, 31.01], [4.82, 3.53, 30.85], [0.92, 7.63, 30.32], [3.48, 8.28, 30.35], [3.43, 0.64, 29.95], [0.83, 1.3, 29.94], [4.84, 5.55, 29.26], [2.2, 3.48, 29.1], [0.67, 9.7, 28.7], [2.14, 6.74, 28.16], [3.21, 9.49, 28.05], [4.72, 2.45, 27.97], [1.99, 1.11, 27.25], [3.51, 4.77, 27.17], [4.58, 7.53, 27.06], [0.87, 4.57, 26.57], [4.49, 0.04, 26.09], [1.88, 8.78, 25.95], [0.62, 2.25, 25.37], [3.24, 2.91, 25.32], [3.24, 6.01, 24.92], [0.62, 6.66, 24.88], [1.89, 0.1, 24.26], [4.52, 8.89, 24.1], [0.79, 4.32, 23.73], [4.58, 1.35, 23.17], [3.42, 4.14, 23.15], [2.0, 7.84, 22.98], [4.74, 6.5, 22.31], [3.23, 10.14, 22.09], [2.05, 2.1, 22.16], [0.69, 9.85, 21.44], [2.18, 5.44, 21.3], [4.73, 3.46, 21.12], [1.09, 7.62, 20.22], [3.65, 8.14, 20.42], [3.09, 0.55, 19.69], [0.4, 1.31, 20.16], [4.91, 5.56, 19.52], [2.31, 3.34, 19.66]], "relaxed_positions_A": [[0.97, 4.71, 6.96], [0.04, 3.07, 7.56], [2.59, 0.84, 7.84], [0.6, 1.02, 7.74], [2.62, 4.36, 8.21], [3.59, 2.4, 8.76], [1.01, 3.25, 9.33], [5.19, 1.42, 9.86], [5.18, 4.75, 10.25], [3.16, 4.73, 10.26], [2.6, 2.68, 10.66], [3.61, 0.85, 11.22], [1.01, 1.68, 11.75], [2.6, 5.2, 12.3], [5.19, 3.15, 12.71], [3.15, 3.15, 12.71], [2.59, 1.1, 13.1], [1.01, 4.64, 13.66], [1.02, 0.09, 14.2], [2.59, 3.64, 14.73], [0.01, 1.57, 15.15], [3.17, 1.57, 15.1], [5.17, 4.88, 15.55], [1.01, 3.06, 16.08], [3.58, 3.91, 16.59], [2.63, 2.0, 17.1], [0.04, 0.06, 17.67], [0.49, 5.33, 17.54], [5.13, 3.22, 17.97], [1.24, 1.57, 18.54], [3.57, 10.07, 6.96], [2.64, 8.43, 7.56], [5.19, 6.19, 7.84], [3.2, 6.37, 7.74], [0.02, 9.72, 8.21], [0.99, 7.75, 8.76], [3.61, 8.6, 9.33], [2.59, 6.77, 9.86], [2.59, 10.11, 10.25], [0.56, 10.08, 10.26], [0.0, 8.03, 10.66], [1.01, 6.21, 11.22], [3.61, 7.04, 11.75], [5.19, 10.55, 12.3], [2.6, 8.51, 12.71], [0.56, 8.51, 12.71], [5.18, 6.47, 13.12], [3.62, 9.98, 13.66], [3.6, 5.46, 14.19], [5.19, 8.98, 14.77], [2.58, 6.94, 15.15], [0.55, 6.94, 15.15], [2.6, 10.23, 15.57], [3.61, 8.41, 16.1], [0.98, 9.26, 16.67], [5.17, 7.38, 17.23], [2.52, 5.36, 17.65], [3.21, 10.69, 17.59], [2.57, 8.66, 17.98], [3.59, 6.92, 18.52], [1.01, 4.41, 33.38], [4.81, 1.67, 32.65], [3.62, 4.19, 33.2], [2.19, 7.49, 32.7], [4.8, 6.41, 32.18], [3.33, 10.13, 32.35], [2.2, 2.26, 31.96], [0.76, 9.89, 31.62], [2.23, 5.38, 31.03], [4.83, 3.52, 30.87], [0.93, 7.63, 30.34], [3.49, 8.28, 30.37], [3.44, 0.63, 29.97], [0.84, 1.3, 29.96], [4.85, 5.55, 29.28], [2.21, 3.48, 29.12], [0.68, 9.7, 28.72], [2.14, 6.74, 28.18], [3.22, 9.49, 28.07], [4.73, 2.45, 27.99], [2.0, 1.1, 27.26], [3.52, 4.77, 27.19], [4.59, 7.52, 27.07], [0.88, 4.57, 26.59], [4.5, 0.03, 26.11], [1.89, 8.77, 25.96], [0.63, 2.25, 25.38], [3.25, 2.9, 25.34], [3.24, 6.0, 24.94], [0.63, 6.65, 24.9], [1.9, 0.08, 24.29], [4.52, 8.89, 24.12], [0.85, 4.33, 23.74], [4.61, 1.35, 23.18], [3.46, 4.14, 23.17], [2.02, 7.85, 23.01], [4.77, 6.5, 22.31], [3.25, 10.12, 22.12], [2.07, 2.09, 22.21], [0.71, 9.83, 21.47], [2.19, 5.41, 21.32], [4.76, 3.47, 21.14], [1.14, 7.6, 20.21], [3.67, 8.13, 20.43], [3.04, 0.55, 19.71], [0.4, 1.28, 20.19], [4.91, 5.56, 19.55], [2.33, 3.33, 19.69]], "largest_force_eV_per_A": 0.06}, "run_times": ["structure search with the learned potential PET-MAD and D3 (108 atoms): 407 s on 16 vCPUs (AMD EPYC).", "r²SCAN+rVV10 relaxation of a slab in our DFT code, 7 runs (48 to 108 atoms): 59 to 332 s each on 16 vCPUs (AMD EPYC, Intel Xeon).", "r²SCAN+rVV10 single point of a slab in our DFT code, 7 runs (48 to 108 atoms): 46 to 407 s each on 16 vCPUs (AMD EPYC, Intel Xeon)."]}